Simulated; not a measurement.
{"formula": "CO2", "space_group": "P4_2/mnm", "property": "a calculation that gave no result", "of": {"calculation": "the phonons' Boltzmann equation", "settings": {"functional": "r2SCAN", "temperature": 300, "grain": 100}}, "method": {"name": "the phonons' Boltzmann equation, for the crystal as relaxed in r²SCAN+rVV10", "program": "dft"}, "notes": ["The remaining notes are on the crystal's structure and ground state.", "In a crystal of molecules, the gap in r²SCAN+rVV10 was typically 35 to 45% narrower than by G₀W₀ in our tests."], "caution": "The crystal's structure or ground state is in some doubt; see the notes after the results.", "structure": {"cell": {"a": 4.193, "c": 4.604}, "sites": [["C", "2a", 0, 0, 0], ["O", "4f", 0.1957, 0.1957, 0]], "relaxed_in": "r²SCAN+rVV10", "starting_structure": "a calculated one from the Materials Project"}, "ground_state": {"method": "r²SCAN+rVV10", "program": "dft", "energy_above_hull_meV_per_atom": 9, "magnetic_order": "none"}, "notes_on_the_results": {"notes": ["The conductivity isn't settled, since the fitted force constants miss the harmonic forces by 8.2%, where the limit is 5%. That is a failure of the fit, which can come of displacing a loosely held atom too far, and isn't a finding about the crystal.", "The remaining notes are on the crystal's structure and ground state.", "The crystal lies 9 meV per atom above another structure of this formula, a measured one (COD 9007643) in space group Pa-3."]}, "run_times": {"this_calculation": ["Drawing of randomly displaced supercells: 1 s on 4 vCPUs (Intel Xeon).", "r²SCAN+rVV10 single point, 110 runs: from 4 s (18 atoms, 2×2×2 k-mesh) to 15 s (30 atoms, 12 k-points) on 4 vCPUs (Intel Xeon), summing to 16 min.", "r²SCAN+rVV10 single point, 2 runs (30 atoms, 18 k-points): 10 to 11 s each on 16 vCPUs (Intel Xeon).", "r²SCAN DFPT permittivity and Born charges with their ground state (6 atoms, 108 k-points, further k-points of its own for the field's response): 7 s on 4 vCPUs (Intel Xeon 6975P-C).", "phono3py, harmonic phonons, after a fit of force constants to given forces (6 atoms, 2,197 q-points): 7 s on 16 vCPUs (AMD EPYC).", "Together these used 72 vCPU-minutes."]}}